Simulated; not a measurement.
{"formula": "Sb2(HPO3)3", "space_group": "P-1", "property": "effective masses", "method": {"name": "r²SCAN without spin–orbit coupling or phonons, as the bare bands' conductivity masses, averaged over each edge's carriers at 300 K", "program": "The DFT code and BoltzTraP2 26.3.1", "known_error": "In our tests against HSE06 with spin–orbit coupling, r²SCAN's mean masses were 8% off for the electrons of 12 semiconductors and 13% off for the holes of nine, which were mostly too light."}, "notes": ["A carrier's mass is the harmonic mean over directions.", "The distance to the next band is the least at one k-point, among the states within 0.1 eV of the edge.", "Spin–orbit coupling on its heavy atoms can change the masses markedly.", "Coordinates of k are in the reciprocal axes of the conventional cell.", "The remaining notes are on the crystal's structure and ground state.", "The gap in r²SCAN is typically 20 to 30% too narrow, by our tests."], "structure": {"cell": {"a": 7.391, "b": 8.386, "c": 9.212, "alpha": 66.65, "beta": 80.17, "gamma": 67.88}, "sites": [["Sb", "2i", 0.002, 0.4983, 0.2289], ["Sb", "2i", 0.319, 0.845, 0.9145], ["H", "2i", 0.1642, 0.0146, 0.2726], ["H", "2i", 0.4278, 0.1618, 0.5131], ["H", "2i", 0.494, 0.488, 0.3883], ["P", "2i", 0.2312, 0.2203, 0.5591], ["P", "2i", 0.2436, 0.1158, 0.1347], ["P", "2i", 0.4428, 0.5037, 0.7655], ["O", "2i", 0.1131, 0.2652, 0.4151], ["O", "2i", 0.1308, 0.3223, 0.0935], ["O", "2i", 0.1881, 0.0609, 0.6946], ["O", "2i", 0.1934, 0.393, 0.5945], ["O", "2i", 0.2186, 0.0664, -0.0015], ["O", "2i", 0.2163, 0.5902, 0.7634], ["O", "2i", 0.457, 0.061, 0.1762], ["O", "2i", 0.4775, 0.3772, 0.1935], ["O", "2i", 0.4901, 0.7, 0.1289]], "relaxed_in": "r²SCAN", "starting_structure": "a measured one from the Crystallography Open Database"}, "values": {"electron_mass_mₑ": 2.6, "electron_masses_by_direction_mₑ": {"at 4° from a": 1.3, "at 21° from b": 3.6, "at 4° from the normal to the ab plane": 6.8}, "electron_density_of_states_mass_mₑ": 3.9, "effective_density_of_conduction_states_at_300_K_per_cm3": 2e+20, "conduction_bottom_at": "near k = (0.5, 0.6, 0.42)", "distance_to_the_next_conduction_band_eV": 0.0, "hole_mass_mₑ": 2.3, "hole_masses_by_direction_mₑ": {"at 13° from the normal to the ac plane": 1.5, "at 12° from the normal to the bc plane": 2.2, "at 11° from c": 5.8}, "hole_density_of_states_mass_mₑ": 2.7, "effective_density_of_valence_states_at_300_K_per_cm3": 1.1e+20, "valence_top_at": "zone-boundary point k = (0.5, 0, 0)", "distance_to_the_next_valence_band_eV": 0.21}, "ground_state": {"method": "r²SCAN", "program": "dft", "energy_above_hull_meV_per_atom": 48, "magnetic_order": "none"}, "run_times": {"this_property": ["r²SCAN single point with band energies, 6 runs (34 atoms, 3×3×3 k-mesh): from 8 s (bands at 1 k-point) to 44 s (bands at 267 k-points) on 16 vCPUs (AMD EPYC), summing to 3.0 min.", "BoltzTraP2, band interpolation and Boltzmann transport (34 atoms, 5 bands, 587 irreducible k-points): 5 s on 4 vCPUs (AMD EPYC).", "Together these used 49 vCPU-minutes."]}}